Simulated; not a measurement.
{"formula": "ZrNiRhIn", "space_group": "F-43m", "property": "Bader charges", "method": {"name": "r²SCAN, with Bader's analysis of the density", "program": "our DFT code", "known_error": "In our tests on over 100 crystals, our DFT code's and VASP's mean charges of an element differed by 0.01 e in the median, and by about 0.3 e at most, in perchlorates, where our DFT code's match a calculation with all the electrons."}, "notes": ["A Bader charge is not an oxidation state: in a salt it's usually smaller, and in an alloy it also counts how the atoms share the space.", "Our own script averages the atoms' charges, and gives any maximum of the density on a bond between two like atoms of a non-metal or metalloid to those atoms.", "Electrons between the atoms, as in an electride, count as an atom's unless the density has a maximum there.", "The remaining notes are on the crystal's structure and ground state.", "r²SCAN can give a metal moments that are too large, or that the real one lacks, and can choose the wrong order."], "structure": {"cell": {"a": 6.391}, "sites": [["Zr", "4a", 0, 0, 0], ["Ni", "4c", 0.25, 0.25, 0.25], ["Rh", "4d", 0.75, 0.75, 0.75], ["In", "4b", 0.5, 0.5, 0.5]], "relaxed_in": "r²SCAN", "starting_structure": "a calculated one from the Open Quantum Materials Database"}, "values": {"mean_charges_e": {"Zr": 1.62, "Ni": -0.56, "Rh": -1.28, "In": 0.23}, "mean_basin_volumes_Å3": {"Zr": 13.3, "Ni": 15.0, "Rh": 20.1, "In": 16.9}}, "ground_state": {"method": "r²SCAN", "program": "our DFT code", "energy_above_hull_meV_per_atom": 46, "magnetic_order": "antiferromagnetic"}, "run_times": {"this_property": ["Our DFT code, r²SCAN single point with Bader charges (8 atoms, 1,728 k-points, spin-polarised): 53 s on 16 vCPUs (AMD EPYC)."]}}